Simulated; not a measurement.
{"reaction": "Ni(acac)2 + H2 → NiH(acac) + Hacac", "what": "Exchange of acac in bis(acetylacetonato)nickel with H2, in the gas", "ligands": {"acac": "acetylacetonato"}, "about": "Each species is calculated as one uncharged molecule in vacuum, in its lowest form found, whatever its form in a real solid, liquid or vapour. Molecules are chosen to fill series, and some have never been made.", "series": ["Exchange of acac in M(acac)2 with H2, in the gas", "Exchange of X in NiX2 with H2, in the gas", "Exchange of acac in Ni(acac)2 with a co-reactant, in the gas"], "method": {"program": "The DFT code, in Gaussian basis sets, with all electrons and scalar relativity (X2C).", "structures": "Shapes, conformers and spins were searched with the learned potential OrbMol-v2. The lowest few of each spin were then relaxed in PBE0-D3(BJ), which also gave the harmonic vibrations. That used x2c-TZVPPall on C and H, and the energies' basis on other atoms.", "energies": "Single points on those structures, each with a search for lower electronic states, in x2c-TZVPPall (quadruple zeta from K on) with added diffuse functions, and with no counterpoise correction. Open shells are unrestricted, and so is a singlet where that lowers it. Each species has the spin that is lowest in ωB97M-V, which is the main method. ωB97M(2) is a double hybrid. Its second-order term can fail badly for a partly filled d shell, above all in the first row.", "CCSD(T)": "On restricted Hartree–Fock orbitals, in x2c-TZVPPall, plus MP2's change on going to x2c-QZVPPall with added diffuse functions. Hf to Hg instead have cc-pwCVTZ-PP and cc-pwCVQZ-PP, with core potentials. The valence is correlated, with any shells just under it, and the rest is frozen. It isn't extrapolated to a complete basis.", "thermal_terms": "An ideal gas at 1 bar, of rigid rotors with PBE0-D3(BJ)'s unscaled harmonic vibrations. The entropy of modes under about 100 cm⁻¹ is damped by Grimme's formula. Only one conformer counts, so entropies and free energies of floppy molecules are rough. All the methods share these terms, and the spin–orbit shift.", "charges_and_bond_orders": "Intrinsic charges and spin populations come from the DFT code's own form of intrinsic atomic orbitals, and bond orders are Wiberg–Mayer indices in similar orbitals.", "spin_orbit_coupling": "Only degenerate radicals' first-order lowering is counted, from their PBE0 orbitals, or for a free atom from the DFT code's built-in PBE atom."}, "check_against_measurements": "This reaction counts as unchecked, as the check had too few cases like it. On 30 measured exchange enthalpies (nearly all the mean, per ligand, of replacing all of a centre's halides, methyls or hydrides with HF or water), ωB97M-V is off by a mean of 5 kJ/mol (11%), and passes the marks that were set beforehand.", "check_of_the_search": "Of 139 random reactions that were searched again, with 2.5 times the effort and other random starts, 0 of 263 species and 2 of 32 saddles came out over 4 kJ/mol lower. The largest fall in a barrier was 41 kJ/mol (13%). The reaction enthalpies moved by a mean of 0.1 kJ/mol (0.04%). That leaves out 1 whose repeat hadn't ended.", "doubts": ["Some of these results are doubtful; see the notes after them."], "products_less_reactants": {"enthalpy_at_298_K_kJ_per_mol": {"ωB97M-V": 159.3, "PBE0-D3(BJ)": 149.2, "r²SCAN-D4": 182.8, "ωB97M(2)": 202.0, "CCSD(T)": 187.0}, "agreement": "The 5 values agree on its sign. They span 53 kJ/mol, or 33% of ωB97M-V's.", "its_parts_kJ_per_mol": {"ωB97M-V electronic energy": 153.4, "spin–orbit shift": 0.0, "PBE0-D3(BJ) zero-point energy": 11.4, "heating to 298 K": -5.5}, "PBE0-D3(BJ)_entropy_at_298_K_J_per_mol_K": 113, "ωB97M-V_Gibbs_energy_at_1_bar_kJ_per_mol": {"298 K": 126, "500 K": 101, "700 K": 78}, "D3(BJ)_dispersion's_part_of_PBE0's_value_kJ_per_mol": 9.4}, "barrier": {"path": "One step, in the reactant's spin, in which one molecule of the co-reactant binds to the centre, and passes a hydrogen to the leaving ligand's donor atom. No other mechanism was searched, and one may be faster. Oxidative addition followed by reductive elimination, a common path on a centre with d electrons to spare, wasn't searched. No saddle in the product's spin was searched, nor the crossing to it, so the real rate may be higher or lower by powers of ten.", "search": "It's the lowest found in 24 tries with the learned potential OrbMol-v2, refined in PBE0-D3(BJ). Only the potential's own saddle, which lies close by, was followed downhill to both sides.", "check_against_measurements": "This kind of step is unchecked, as the check had no such case. A check on 9 measured activation energies (of β-hydride elimination from alkyls of B, Al and Ga, and of the decay of SiH4, Si2H6 and GeH4) missed its marks, as only 5 gave a saddle in PBE0. With ωB97M-V added for such saddles, 9 of the same cases give one, and ωB97M-V is off by a mean of 10 kJ/mol (6.3%), and most on Si2H6, whose saddle lies under its products. Its changes between like molecules are 83% off, and too few are clear for a verdict.", "notes": ["The saddle is a singlet, and leads to products of that spin or to their complex. Reaching the triplet product needs a change of spin, and a saddle in that spin may lie lower.", "In enthalpy the saddle lies below the separate products, so parting those takes more than this barrier."], "from_the_separate_reactants_to_the_saddle_without_tunnelling": {"enthalpy_at_298_K_kJ_per_mol": {"ωB97M-V": 131.1, "PBE0-D3(BJ)": 117.5, "r²SCAN-D4": 119.7, "ωB97M(2)": 127.0, "CCSD(T)": 125.4}, "agreement": "The 5 values agree on its sign. They span 14 kJ/mol, or 10% of ωB97M-V's.", "its_parts_kJ_per_mol": {"ωB97M-V electronic energy": 125.5, "spin–orbit shift": 0.0, "PBE0-D3(BJ) zero-point energy": 12.1, "heating to 298 K": -6.5}, "PBE0-D3(BJ)_entropy_at_298_K_J_per_mol_K": -95, "ωB97M-V_Gibbs_energy_at_1_bar_kJ_per_mol": {"298 K": 160, "500 K": 181, "700 K": 203}, "D3(BJ)_dispersion's_part_of_PBE0's_value_kJ_per_mol": -4.1}, "saddle_in_PBE0-D3(BJ)": {"imaginary_wavenumber_cm⁻¹": 423, "breaking": [{"bond": "H–H", "length_Å": 0.886, "order": 0.58}, {"bond": "Ni–O", "length_Å": 2.766, "order": 0.04}], "forming": [{"bond": "O–H", "length_Å": 1.47, "order": 0.21}, {"bond": "Ni–H", "length_Å": 1.59, "order": 0.26}], "moving_hydrogen's_intrinsic_charge_e": 0.15, "centre's_intrinsic_charge_e": 1.06, "atoms_Å": "Ni 0.000 0.000 0.000; C 0.117 -3.766 1.690; C -0.353 -2.637 0.826; O 0.308 -1.563 0.942; C -1.446 -2.816 -0.022; C -1.935 -1.806 -0.846; C -3.116 -2.062 -1.728; O -1.454 -0.635 -0.927; H -0.482 -4.665 1.557; H 0.081 -3.455 2.736; H 1.160 -3.985 1.455; H -1.936 -3.778 -0.037; H -3.907 -1.351 -1.484; H -3.495 -3.076 -1.625; H -2.832 -1.882 -2.767; C 3.681 0.706 -2.905; C 2.706 0.885 -1.771; O 1.501 0.975 -2.109; C 3.235 0.954 -0.466; C 2.576 0.976 0.761; C 3.390 1.226 1.999; O 1.343 0.792 1.003; H 4.719 0.732 -2.581; H 3.480 -0.256 -3.383; H 3.506 1.479 -3.655; H 4.313 1.008 -0.407; H 2.964 2.076 2.535; H 3.312 0.360 2.659; H 4.436 1.426 1.778; H -0.315 1.402 -0.680; H 0.394 1.186 -1.165"}}, "repeat_with_ωB97M-V's_structures": {"reaction": {"enthalpy_at_298_K_kJ_per_mol": {"ωB97M-V": 158.8, "PBE0-D3(BJ)": 150.6, "r²SCAN-D4": 185.8, "ωB97M(2)": 203.3}, "change_from_the_first_kJ_per_mol": {"ωB97M-V electronic energy": -1.0, "zero-point energy": 0.7}}, "barrier": {"enthalpy_at_298_K_kJ_per_mol": {"ωB97M-V": 130.2, "PBE0-D3(BJ)": 116.1, "r²SCAN-D4": 117.1, "ωB97M(2)": 123.4}, "change_from_the_first_kJ_per_mol": {"ωB97M-V electronic energy": 0.2, "zero-point energy": -1.0}}}, "rates": {"method": "Transition-state theory for this one path, with no tunnelling or recrossing, for a free precursor molecule in 100 Pa of the co-reactant. It's capped where the step or its reverse would outrun the collisions of hard spheres 5 Å across. Oxidative addition followed by reductive elimination, a common path on a centre with d electrons to spare, wasn't searched. No saddle in the product's spin was searched, nor the crossing to it, so the real rate may be higher or lower by powers of ten. It's the forward rate alone, in the high-pressure limit, so a small molecule at a reactor's pressure can be far slower, and a surface far faster. The rates aren't checked against measurements, and an error of 10 kJ/mol changes one 8-fold at 300 °C. The methods share their entropies, whose error can be tenfold too, and isn't in the spread.", "200 °C": {"log10_of_the_rate_per_s": {"ωB97M-V": -9.7, "PBE0-D3(BJ)": -8.1, "r²SCAN-D4": -8.4, "ωB97M(2)": -9.6, "CCSD(T)": -9.0}, "spread_across_methods_in_powers_of_ten": 1.5, "in_ωB97M-V": {"set_by": "the saddle", "ΔH_kJ_per_mol": 128, "log10_of_the_prefactor_of_exp(−ΔH/RT)_per_s": 4.5}}, "300 °C": {"log10_of_the_rate_per_s": {"ωB97M-V": -7.2, "PBE0-D3(BJ)": -5.9, "r²SCAN-D4": -6.1, "ωB97M(2)": -6.8, "CCSD(T)": -6.6}, "spread_across_methods_in_powers_of_ten": 1.2, "in_ωB97M-V": {"set_by": "the saddle", "ΔH_kJ_per_mol": 127, "log10_of_the_prefactor_of_exp(−ΔH/RT)_per_s": 4.4}}, "400 °C": {"log10_of_the_rate_per_s": {"ωB97M-V": -5.4, "PBE0-D3(BJ)": -4.3, "r²SCAN-D4": -4.5, "ωB97M(2)": -5.1, "CCSD(T)": -5.0}, "spread_across_methods_in_powers_of_ten": 1.1, "in_ωB97M-V": {"set_by": "the saddle", "ΔH_kJ_per_mol": 126, "log10_of_the_prefactor_of_exp(−ΔH/RT)_per_s": 4.4}}}, "species": [{"species": "Ni(acac)2", "name": "bis(acetylacetonato)nickel", "formula": "C10H14NiO4", "spin": "singlet", "⟨S²⟩_in_ωB97M-V": 0.188, "spins_tried": ["singlet", "triplet"], "electronic_energies_of_other_low_spins_over_this_one_kJ_per_mol": {"triplet": {"ωB97M-V": 3.9, "PBE0-D3(BJ)": 0.8, "r²SCAN-D4": 22.3, "ωB97M(2)": 45.3}}, "starts_relaxed": {"by the learned potential": 66, "by DFT, until clearly higher": 3}, "in_PBE0-D3(BJ)": {"bonds_to_the_centre": [{"ligand": "acac", "count": 2, "binds": "by 2 of its 2 possible donor atoms", "distances_Å": {"Ni–O": [1.856, 1.857]}, "sum_of_those_bonds'_orders": 0.74, "ligand's_intrinsic_charge_e": -0.55}], "angles_degrees": {"O–Ni–O": [86, 94, 180]}, "centre's_charge_e": {"intrinsic": 1.1, "Bader": 1.18}, "centre's_intrinsic_spin_population": 0.0, "dipole_moment_D": 0.0, "highest_filled_level_eV": -6.22, "orbital_gap_eV": 5.15, "zero_point_energy_kJ_per_mol": 597.7, "entropy_at_298_K_J_per_mol_K": 535, "strongest_harmonic_infrared_bands_[cm⁻¹,km/mol]": [[1455, 253], [1474, 139], [1516, 269], [1580, 781], [1645, 1052]], "atoms_Å": "Ni 0.000 0.000 0.000; C -1.939 -2.473 2.697; C -1.668 -1.755 1.410; O -0.634 -1.025 1.412; C -2.529 -1.920 0.326; C -2.327 -1.277 -0.894; C -3.289 -1.493 -2.022; O -1.368 -0.493 -1.153; H -2.831 -3.093 2.644; H -2.052 -1.740 3.498; H -1.077 -3.093 2.949; H -3.384 -2.570 0.436; H -3.713 -0.532 -2.320; H -4.092 -2.177 -1.754; H -2.748 -1.886 -2.884; C 1.942 2.467 -2.699; C 1.669 1.751 -1.412; O 0.634 1.024 -1.414; C 2.531 1.914 -0.328; C 2.328 1.274 0.894; C 3.291 1.492 2.022; O 1.368 0.493 1.155; H 2.842 3.075 -2.650; H 2.039 1.735 -3.503; H 1.087 3.101 -2.943; H 3.388 2.561 -0.439; H 2.751 1.900 2.878; H 3.703 0.530 2.331; H 4.101 2.165 1.749"}}, {"species": "H2", "name": "hydrogen", "formula": "H2", "smiles": "[H][H]", "spin": "singlet"}, {"species": "NiH(acac)", "name": "(acetylacetonato)hydridonickel", "formula": "C5H8NiO2", "spin": "triplet", "⟨S²⟩_in_ωB97M-V": 2.006, "spins_tried": ["singlet", "triplet"], "electronic_energies_of_other_low_spins_over_this_one_kJ_per_mol": {"broken-symmetry singlet (a mixture of spins, with ⟨S²⟩ = 0.61 in ωB97M-V)": {"ωB97M-V": 30.9, "PBE0-D3(BJ)": 33.4, "r²SCAN-D4": 29.4, "ωB97M(2)": 9.7}}, "starts_relaxed": {"by the learned potential": 50, "by DFT, until clearly higher": 3}, "in_PBE0-D3(BJ)": {"bonds_to_the_centre": [{"ligand": "H", "count": 1, "distances_Å": {"Ni–H": 1.526}, "bond_order": 0.76, "relaxed_force_constant_N_per_m": 203, "ligand's_intrinsic_charge_e": -0.41}, {"ligand": "acac", "count": 1, "binds": "by 2 of its 2 possible donor atoms", "distances_Å": {"Ni–O": [1.891, 1.891]}, "sum_of_those_bonds'_orders": 0.63, "ligand's_intrinsic_charge_e": -0.64}], "angles_degrees": {"H–Ni–O": [122], "O–Ni–O": [97]}, "centre's_charge_e": {"intrinsic": 1.05, "Bader": 0.99}, "centre's_intrinsic_spin_population": 1.68, "dipole_moment_D": 3.78, "highest_filled_level_eV": -6.89, "orbital_gap_eV": 4.76, "zero_point_energy_kJ_per_mol": 312.5, "entropy_at_298_K_J_per_mol_K": 411, "strongest_harmonic_infrared_bands_[cm⁻¹,km/mol]": [[441, 127], [1440, 271], [1576, 455], [1639, 441], [1874, 207]], "atoms_Å": "Ni 0.000 0.000 0.000; H -0.305 1.482 0.200; C 1.017 -2.781 2.922; C 1.101 -1.955 1.676; O 0.099 -1.208 1.452; C 2.228 -2.060 0.856; C 2.391 -1.409 -0.371; C 3.613 -1.681 -1.192; O 1.567 -0.589 -0.880; H 0.906 -2.116 3.781; H 1.891 -3.413 3.063; H 0.120 -3.401 2.880; H 3.010 -2.736 1.169; H 4.144 -0.742 -1.359; H 3.309 -2.055 -2.171; H 4.282 -2.397 -0.721"}}, {"species": "Hacac", "name": "acetylacetone (enol)", "formula": "C5H8O2", "smiles": "CC(=O)/C=C(/C)O", "spin": "singlet"}], "notes_on_the_results": {"doubts": ["ωB97M-V's reaction energy is 28 kJ/mol below CCSD(T)'s 181 (both electronic), so the main value is unsure.", "In ωB97M-V, Ni(acac)2 is a mixture of spins (⟨S²⟩ is 0.19, against 0.00 for a pure singlet), and its energy isn't corrected for that.", "In ωB97M-V the triplet of Ni(acac)2 is only 4 kJ/mol higher, which is too little to be sure of its spin.", "In ωB97M-V, the saddle is a mixture of spins (⟨S²⟩ is 0.17, against 0.00 for a pure singlet), and its energy isn't corrected for that.", "The DFT code warned of Ni(acac)2 in r²SCAN-D4 (unstable start), so that method's value is less sure.", "The DFT code warned of NiH(acac) in CCSD(T) (large singles), so that method's value is less sure."]}, "run_times": ["search over shapes, conformers and spins, with the learned potential OrbMol-v2, 4 runs (2 to 29 atoms): 10 to 463 s each on 4 vCPUs (AMD EPYC).", "PBE0-D3(BJ) relaxations and vibrations, in the DFT code (29 atoms): 1,256 s on 16 vCPUs (AMD EPYC).", "single points in four functionals, with PBE0's charges and bond orders, in the DFT code, 6 runs (29 to 31 atoms): 294 to 1,201 s each on 16 vCPUs (AMD EPYC, Intel Xeon).", "PBE0-D3(BJ) relaxations and vibrations, in the DFT code, 2 runs (2 to 15 atoms): 3 to 47 s each on 4 vCPUs (AMD EPYC).", "single points in four functionals, with PBE0's charges and bond orders, in the DFT code, 4 runs (2 to 15 atoms): 7 to 73 s each on 4 vCPUs (AMD EPYC).", "PBE0-D3(BJ) relaxations and vibrations, in the DFT code (16 atoms): 719 s on 8 vCPUs (AMD EPYC).", "single points in four functionals, with PBE0's charges and bond orders, in the DFT code, 3 runs (16 atoms): 168 to 642 s each on 8 vCPUs (AMD EPYC, Intel Xeon).", "CCSD(T) in a triple-zeta basis, and MP2 in a quadruple-zeta one, in the DFT code (29 atoms): 113 s on one H100.", "CCSD(T) in a triple-zeta basis, and MP2 in a quadruple-zeta one, in the DFT code (2 atoms): 3 s on 4 vCPUs (AMD EPYC).", "CCSD(T) in a triple-zeta basis, and MP2 in a quadruple-zeta one, in the DFT code, in which at least one calculation stopped for want of memory (16 atoms): 258 s on 16 vCPUs (AMD EPYC).", "CCSD(T) in a triple-zeta basis, and MP2 in a quadruple-zeta one, in the DFT code (16 atoms): 1,193 s on 32 vCPUs (AMD EPYC).", "CCSD(T) in a triple-zeta basis, and MP2 in a quadruple-zeta one, in the DFT code (15 atoms): 54 s on 16 vCPUs (AMD EPYC).", "search for the saddle point, with the learned potential OrbMol-v2 (31 atoms): 914 s on 4 vCPUs (AMD EPYC).", "PBE0-D3(BJ) saddle search and vibrations, in the DFT code (31 atoms): 437 s on 16 vCPUs (AMD EPYC).", "CCSD(T) in a triple-zeta basis, and MP2 in a quadruple-zeta one, in the DFT code (31 atoms): 93 s on one H200.", "ωB97M-V relaxation and vibrations, in the DFT code (29 atoms): 680 s on 32 vCPUs (AMD EPYC).", "ωB97M-V relaxation and vibrations, in the DFT code (2 atoms): 6 s on 4 vCPUs (AMD EPYC).", "ωB97M-V relaxation and vibrations, in the DFT code (16 atoms): 738 s on 16 vCPUs (Intel Xeon).", "ωB97M-V relaxation and vibrations, in the DFT code (15 atoms): 200 s on 8 vCPUs (Intel Xeon).", "ωB97M-V saddle search, relaxations and vibrations, in the DFT code (29 atoms): 3,215 s on 32 vCPUs (Intel Xeon)."]}